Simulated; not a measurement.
{"formula": "K2TlGaF6", "space_group": "R-3", "property": "effective masses", "method": {"name": "r²SCAN without spin–orbit coupling or phonons, as the bare bands' conductivity masses, averaged over each edge's carriers at 300 K", "program": "The DFT code and BoltzTraP2 26.3.1", "known_error": "Without spin–orbit coupling, masses in compounds of Tl, Pb, Bi, Po or At can be far off, and in our tests on two lead chalcogenides were about four times the measured ones or more."}, "notes": ["A carrier's mass is the harmonic mean over directions.", "The distance to the next band is the least at one k-point, among the states within 0.1 eV of the edge.", "Spin–orbit coupling on its heavy atoms can change the masses markedly.", "Coordinates of k are in the reciprocal axes of the conventional cell.", "The remaining notes are on the crystal's structure and ground state.", "Without spin–orbit coupling, the gap in r²SCAN of a halide of Tl or Pb is typically about 10% too narrow.", "With spin–orbit coupling a gap in r²SCAN is usually too narrow, so it needn't be nearer the real one than the gap without."], "values": {"electron_mass_mₑ": 1.2, "electron_masses_by_direction_mₑ": {"in the ab plane": 0.97, "along c": 2.0}, "electron_density_of_states_mass_mₑ": 1.2, "effective_density_of_conduction_states_at_300_K_per_cm3": 3.3e+19, "conduction_bottom_at": "zone-boundary point k = (0, 0, 1.5)", "distance_to_the_next_conduction_band_eV": 1.57, "hole_mass_mₑ": 2.8, "hole_masses_by_direction_mₑ": {"in the ab plane": 2.7, "along c": 3.2}, "hole_density_of_states_mass_mₑ": 7.4, "effective_density_of_valence_states_at_300_K_per_cm3": 5e+20, "valence_top_at": "zone-boundary point k = (0, 0.5, 1)", "distance_to_the_next_valence_band_eV": 1.51}, "structure": {"cell": {"a": 6.395, "c": 14.546}, "sites": [["K", "6c", 0, 0, 0.2634], ["Tl", "3a", 0, 0, 0], ["Ga", "3b", 0, 0, 0.5], ["F", "18f", 0.0323, 0.2569, 0.5759]], "relaxed_in": "r²SCAN", "starting_structure": "a calculated one from the Alexandria database"}, "ground_state": {"method": "r²SCAN", "program": "dft", "energy_above_hull_meV_per_atom": 25, "magnetic_order": "none"}, "run_times": {"this_property": ["r²SCAN single point with band energies (10 atoms, 4×4×4 k-mesh, bands at 60 k-points): 14 s on 4 vCPUs (Intel Xeon).", "r²SCAN single point with band energies, 4 runs (10 atoms, 4×4×4 k-mesh): from 6 s (bands at 266 k-points) to 11 s (bands at 320 k-points) on 16 vCPUs (Intel Xeon), summing to 33 s.", "BoltzTraP2, band interpolation and Boltzmann transport (10 atoms, 2 bands, 573 irreducible k-points): 7 s on 4 vCPUs (Intel Xeon).", "Together these used 10 vCPU-minutes."]}}